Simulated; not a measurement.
{"material": "monolayer PtTe₂ on ZrC(100)", "family": "contacts to monolayer semiconductors", "design": {"channel": "1T-PtTe2", "contact": "ZrC", "face": null}, "system": "monolayer PtTe₂ on ZrC(100)", "channel": "PtTe₂", "contact": "ZrC", "contact_structure": "rock salt", "contact_face": "(100)", "method": "One unstrained sheet on a slab of the contact, relaxed in r²SCAN+rVV10 by our DFT code, with 0.1 eV of Gaussian smearing, from a structure that the learned potential PET-MAD had chosen and relaxed. The free sheet's HSE06 band edges, with spin–orbit shifts from r²SCAN in VASP, are placed by the electrostatic potential at the sheet's innermost atoms. The values are the cells' weighted mean.", "check_against_measurements": {"summary": "Against published spectra of 18 monolayers on clean conductors (such as those of Bruix et al.), hole barriers were 0.20 eV off (root mean square, and 0.64 at worst), and the change from one channel to another 0.13 eV off, while three monolayer transistors' electron barriers (Xing et al. and Liu et al.) were 0.16 to 0.63 eV under the calculated ones. The change from one contact to another is much less sure: in those spectra it was 0.23 eV off, no better than predicting no change (0.20), and in devices, mostly of thicker flakes that were calculated as one sheet, it was 0.34 eV off against 0.42, a gain that rests on one laboratory's series, with only 5 of 14 large calculated changes measured at half their size or more. One more measured contact gave no result, as its relaxation didn't settle. A later comparison, with one spectrum each of MoSSe, WSSe, PtTe₂, phosphorene, arsenene and PbI₂ (such as that of Sakano et al.), was worse: their hole barriers were 0.38 eV off (0.73 for phosphorene), and a change of channel 0.41 eV, against 0.73 for predicting none. Beyond those, only the dichalcogenides of Mo and W, PtSe₂, InSe and GaSe were compared. The other properties, the metallic compounds and most of the other contacts weren't.", "properties": {"electron barrier": {"bar": "missed, with an error of 0.23 eV in a change of contact in spectra, against 0.20 for predicting no change, though it met the bar in devices and, over all the spectra, for a change of channel", "least_change_taken_as_resolved": "0.45 eV"}, "hole barrier": {"bar": "missed, with an error of 0.23 eV in a change of contact in spectra, against 0.20 for predicting no change, though it met the bar in devices and, over all the spectra, for a change of channel", "least_change_taken_as_resolved": "0.45 eV"}}, "failed": {"a barrier's change between two contacts, against spectra": "an error in a change of 0.23 eV, against a bar of 0.40 and 0.20 for predicting no change, though it beat that against devices"}}, "limits": "This is an ideal, clean and static contact to an undoped sheet, unlike a metal that is evaporated straight onto one. The free sheet's edges are moved rigidly, which leaves out the contact's screening of the gap and the mixing of their states. Barriers read from transistors can be far lower. Only pure Fe, Co and Ni have spin, and no charge density wave is looked for, though a contact's free top layer can relax into one. The sheet can shift one thin slab's work function by up to about 0.3 eV.", "caution": "Some of these results are doubtful; see the notes after them.", "definitions": "The electron barrier is the sheet's conduction edge less the Fermi level, and the hole barrier the Fermi level less its valence edge. The spacing is between the two facing planes of atoms. The work of separation parts the two without letting either relax.", "free_sheet": {"structure": "1T", "lattice_A": [3.959, 3.959], "ionisation_energy_eV": 4.578, "electron_affinity_eV": 3.926}, "values": {"electron_barrier_eV": 0.436, "hole_barrier_eV": 0.215, "work_function_of_slab_underside_eV": 4.062, "vacuum_level_change_on_adding_sheet_eV": 0.279, "rigid_work_of_separation_J_per_m2": 0.729, "spacing_between_outer_planes_A": 3.015}, "cells": [{"contact_thickness": "4 planes", "contact_strains": [0.0309, -0.0081], "area_A2": 67.86, "weight": 0.5, "values": {"electron_barrier_eV": 0.413, "hole_barrier_eV": 0.238, "work_function_of_slab_underside_eV": 4.026, "vacuum_level_change_on_adding_sheet_eV": 0.299, "rigid_work_of_separation_J_per_m2": 0.73, "spacing_between_outer_planes_A": 3.023}, "largest_force_eV_per_A": 0.029, "structure_from_learned_potential": {"cell_A": [[0.0, 6.856, 0.0], [-9.896, -3.428, 0.0], [0.0, 0.0, 26.855]], "symbols": ["Te", "Pt", "Te", "Te", "Pt", "Te", "Te", "Pt", "Te", "Te", "Pt", "Te", "Te", "Pt", "Te", "Zr", "Zr", "Zr", "Zr", "Zr", "Zr", "C", "C", "C", "C", "C", "C", "Zr", "Zr", "Zr", "Zr", "Zr", "Zr", "C", "C", "C", "C", "C", "C", "Zr", "Zr", "Zr", "Zr", "Zr", "Zr", "C", "C", "C", "C", "C", "C", "Zr", "Zr", "Zr", "Zr", "Zr", "Zr", "C", "C", "C", "C", "C", "C"], "positions_A": [[-11.757, 2.186, 19.801], [-11.78, 4.502, 18.428], [-9.801, 3.402, 16.994], [-7.839, 2.194, 19.807], [-7.812, 4.504, 18.421], [-5.871, 3.355, 16.992], [-9.797, 5.698, 19.836], [-9.799, 7.94, 18.317], [-7.755, 6.747, 16.946], [-3.857, 2.239, 19.855], [-3.853, 4.509, 18.387], [-1.925, 3.305, 16.934], [-5.837, 5.653, 19.848], [-5.843, 7.936, 18.403], [-3.831, 6.797, 17.0], [0.002, 0.007, 13.964], [-3.297, 0.0, 13.967], [-6.602, -0.003, 13.97], [-0.001, 3.431, 13.95], [-3.293, 3.426, 13.968], [-6.594, 3.426, 13.969], [-8.252, -1.723, 13.951], [-1.643, 1.701, 13.948], [-4.942, 1.713, 13.958], [-8.247, 1.722, 13.955], [-1.646, 5.153, 13.954], [-4.949, 5.144, 13.959], [-8.247, 1.714, 11.663], [-1.649, 5.142, 11.663], [-4.948, 5.142, 11.663], [-8.247, -1.714, 11.663], [-1.649, 1.714, 11.663], [-4.948, 1.714, 11.663], [-6.598, 3.428, 11.689], [0.0, 6.856, 11.689], [-3.299, 0.0, 11.689], [-6.598, 0.0, 11.689], [0.0, 3.428, 11.689], [-3.299, 3.428, 11.689], [-6.598, 0.0, 9.35], [0.0, 3.428, 9.35], [-3.299, 3.428, 9.35], [-6.598, 3.428, 9.35], [0.0, 0.0, 9.35], [-3.299, 0.0, 9.35], [-4.948, 1.714, 9.311], [-8.247, 1.714, 9.311], [-1.649, 5.142, 9.311], [-4.948, 5.142, 9.311], [-8.247, -1.714, 9.311], [-1.649, 1.714, 9.311], [-4.948, -1.714, 7.066], [-8.247, -1.714, 7.066], [-1.649, 1.714, 7.066], [-4.948, 1.714, 7.066], [-8.247, 1.714, 7.066], [-1.649, 5.142, 7.066], [-3.299, 0.0, 7.0], [-6.598, 0.0, 7.0], [-9.896, 0.0, 7.0], [-3.299, 3.428, 7.0], [-6.598, 3.428, 7.0], [-9.896, -3.428, 7.0]]}, "structure_after_dft": {"cell_A": [[0.0, 6.856, 0.0], [-9.896, -3.428, 0.0], [0.0, 0.0, 26.855]], "symbols": ["Te", "Pt", "Te", "Te", "Pt", "Te", "Te", "Pt", "Te", "Te", "Pt", "Te", "Te", "Pt", "Te", "Zr", "Zr", "Zr", "Zr", "Zr", "Zr", "C", "C", "C", "C", "C", "C", "Zr", "Zr", "Zr", "Zr", "Zr", "Zr", "C", "C", "C", "C", "C", "C", "Zr", "Zr", "Zr", "Zr", "Zr", "Zr", "C", "C", "C", "C", "C", "C", "Zr", "Zr", "Zr", "Zr", "Zr", "Zr", "C", "C", "C", "C", "C", "C"], "positions_A": [[-11.77, 2.199, 19.755], [-11.787, 4.522, 18.41], [-9.813, 3.419, 16.994], [-7.854, 2.205, 19.764], [-7.834, 4.523, 18.407], [-5.887, 3.38, 16.995], [-9.812, 5.708, 19.801], [-9.809, 7.955, 18.3], [-7.771, 6.769, 16.952], [-3.864, 2.254, 19.815], [-3.876, 4.529, 18.37], [-1.941, 3.332, 16.942], [-5.854, 5.669, 19.809], [-5.847, 7.956, 18.388], [-3.846, 6.821, 17.002], [0.0, -0.0, 13.947], [-3.306, -0.007, 13.954], [-6.61, -0.009, 13.956], [-0.001, 3.431, 13.938], [-3.288, 3.422, 13.954], [-6.587, 3.419, 13.956], [-8.247, -1.717, 13.956], [-1.648, 1.706, 13.953], [-4.952, 1.715, 13.961], [-8.254, 1.718, 13.956], [-1.644, 5.15, 13.954], [-4.941, 5.143, 13.961], [-8.247, 1.714, 11.663], [-1.649, 5.142, 11.663], [-4.948, 5.142, 11.663], [-8.247, -1.714, 11.663], [-1.649, 1.714, 11.663], [-4.948, 1.714, 11.663], [-6.598, 3.428, 11.678], [0.0, 6.856, 11.678], [-3.299, 0.0, 11.678], [-6.598, 0.0, 11.678], [0.0, 3.428, 11.678], [-3.299, 3.428, 11.678], [-6.598, 0.0, 9.346], [0.0, 3.428, 9.346], [-3.299, 3.428, 9.346], [-6.598, 3.428, 9.346], [0.0, 0.0, 9.346], [-3.299, 0.0, 9.346], [-4.948, 1.714, 9.316], [-8.247, 1.714, 9.316], [-1.649, 5.142, 9.316], [-4.948, 5.142, 9.316], [-8.247, -1.714, 9.316], [-1.649, 1.714, 9.316], [-4.948, -1.714, 7.078], [-8.247, -1.714, 7.078], [-1.649, 1.714, 7.078], [-4.948, 1.714, 7.078], [-8.247, 1.714, 7.078], [-1.649, 5.142, 7.078], [-3.299, 0.0, 7.027], [-6.598, 0.0, 7.027], [-9.896, 0.0, 7.027], [-3.299, 3.428, 7.027], [-6.598, 3.428, 7.027], [-9.896, -3.428, 7.027]]}}, {"contact_thickness": "5 planes", "contact_strains": [0.0309, -0.0081], "area_A2": 67.86, "weight": 0.5, "values": {"electron_barrier_eV": 0.459, "hole_barrier_eV": 0.192, "work_function_of_slab_underside_eV": 4.098, "vacuum_level_change_on_adding_sheet_eV": 0.259, "rigid_work_of_separation_J_per_m2": 0.728, "spacing_between_outer_planes_A": 3.006}, "largest_force_eV_per_A": 0.008, "structure_from_learned_potential": {"cell_A": [[0.0, 6.856, 0.0], [-9.896, -3.428, 0.0], [0.0, 0.0, 29.207]], "symbols": ["Te", "Pt", "Te", "Te", "Pt", "Te", "Te", "Pt", "Te", "Te", "Pt", "Te", "Te", "Pt", "Te", "Zr", "Zr", "Zr", "Zr", "Zr", "Zr", "C", "C", "C", "C", "C", "C", "Zr", "Zr", "Zr", "Zr", "Zr", "Zr", "C", "C", "C", "C", "C", "C", "Zr", "Zr", "Zr", "Zr", "Zr", "Zr", "C", "C", "C", "C", "C", "C", "Zr", "Zr", "Zr", "Zr", "Zr", "Zr", "C", "C", "C", "C", "C", "C", "Zr", "Zr", "Zr", "Zr", "Zr", "Zr", "C", "C", "C", "C", "C", "C"], "positions_A": [[-11.755, 2.184, 22.153], [-11.777, 4.499, 20.78], [-9.798, 3.399, 19.345], [-7.837, 2.192, 22.16], [-7.81, 4.502, 20.773], [-5.868, 3.352, 19.344], [-9.795, 5.694, 22.188], [-9.796, 7.938, 20.67], [-7.753, 6.745, 19.3], [-3.855, 2.236, 22.207], [-3.851, 4.507, 20.739], [-1.922, 3.303, 19.287], [-5.834, 5.65, 22.2], [-5.84, 7.934, 20.756], [-3.829, 6.795, 19.351], [0.001, 0.007, 16.313], [-3.298, 0.0, 16.316], [-6.602, -0.004, 16.318], [-0.001, 3.43, 16.298], [-3.294, 3.426, 16.316], [-6.595, 3.426, 16.318], [-8.253, -1.723, 16.306], [-1.643, 1.701, 16.303], [-4.942, 1.713, 16.314], [-8.247, 1.722, 16.311], [-1.647, 5.152, 16.309], [-4.95, 5.144, 16.314], [-8.247, 1.714, 14.014], [-1.649, 5.142, 14.014], [-4.948, 5.142, 14.014], [-8.247, -1.714, 14.014], [-1.649, 1.714, 14.014], [-4.948, 1.714, 14.014], [-6.598, 3.428, 14.041], [0.0, 6.856, 14.041], [-3.299, 0.0, 14.041], [-6.598, 0.0, 14.041], [0.0, 3.428, 14.041], [-3.299, 3.428, 14.041], [-6.598, 0.0, 11.678], [0.0, 3.428, 11.678], [-3.299, 3.428, 11.678], [-6.598, 3.428, 11.678], [0.0, 0.0, 11.678], [-3.299, 0.0, 11.678], [-4.948, 1.714, 11.671], [-8.247, 1.714, 11.671], [-1.649, 5.142, 11.671], [-4.948, 5.142, 11.671], [-8.247, -1.714, 11.671], [-1.649, 1.714, 11.671], [-4.948, -1.714, 9.354], [-8.247, -1.714, 9.354], [-1.649, 1.714, 9.354], [-4.948, 1.714, 9.354], [-8.247, 1.714, 9.354], [-1.649, 5.142, 9.354], [-3.299, 0.0, 9.32], [-6.598, 0.0, 9.32], [-9.896, 0.0, 9.32], [-3.299, 3.428, 9.32], [-6.598, 3.428, 9.32], [-9.896, -3.428, 9.32], [-3.299, 3.428, 7.072], [-6.598, 3.428, 7.072], [-9.896, 3.428, 7.072], [-3.299, 0.0, 7.072], [-6.598, 0.0, 7.072], [-9.896, 0.0, 7.072], [-1.649, 5.142, 7.0], [-4.948, -1.714, 7.0], [-8.247, -1.714, 7.0], [-1.649, 1.714, 7.0], [-4.948, 1.714, 7.0], [-8.247, 1.714, 7.0]]}, "structure_after_dft": {"cell_A": [[0.0, 6.856, 0.0], [-9.896, -3.428, 0.0], [0.0, 0.0, 29.207]], "symbols": ["Te", "Pt", "Te", "Te", "Pt", "Te", "Te", "Pt", "Te", "Te", "Pt", "Te", "Te", "Pt", "Te", "Zr", "Zr", "Zr", "Zr", "Zr", "Zr", "C", "C", "C", "C", "C", "C", "Zr", "Zr", "Zr", "Zr", "Zr", "Zr", "C", "C", "C", "C", "C", "C", "Zr", "Zr", "Zr", "Zr", "Zr", "Zr", "C", "C", "C", "C", "C", "C", "Zr", "Zr", "Zr", "Zr", "Zr", "Zr", "C", "C", "C", "C", "C", "C", "Zr", "Zr", "Zr", "Zr", "Zr", "Zr", "C", "C", "C", "C", "C", "C"], "positions_A": [[-11.769, 2.219, 22.09], [-11.783, 4.54, 20.743], [-9.808, 3.431, 19.333], [-7.849, 2.223, 22.102], [-7.831, 4.541, 20.744], [-5.882, 3.395, 19.33], [-9.81, 5.726, 22.142], [-9.805, 7.971, 20.638], [-7.772, 6.785, 19.286], [-3.859, 2.273, 22.15], [-3.874, 4.546, 20.703], [-1.931, 3.348, 19.27], [-5.851, 5.687, 22.145], [-5.842, 7.973, 20.724], [-3.846, 6.837, 19.337], [0.0, -0.001, 16.294], [-3.306, -0.006, 16.298], [-6.61, -0.006, 16.301], [-0.001, 3.43, 16.286], [-3.289, 3.424, 16.299], [-6.587, 3.42, 16.301], [-8.248, -1.719, 16.313], [-1.648, 1.702, 16.311], [-4.954, 1.712, 16.318], [-8.253, 1.714, 16.311], [-1.646, 5.15, 16.31], [-4.94, 5.138, 16.317], [-8.247, 1.714, 14.008], [-1.649, 5.142, 14.008], [-4.948, 5.142, 14.008], [-8.247, -1.714, 14.008], [-1.649, 1.714, 14.008], [-4.948, 1.714, 14.008], [-6.598, 3.428, 14.036], [0.0, 6.856, 14.036], [-3.299, 0.0, 14.036], [-6.598, 0.0, 14.036], [0.0, 3.428, 14.036], [-3.299, 3.428, 14.036], [-6.598, 0.0, 11.68], [0.0, 3.428, 11.68], [-3.299, 3.428, 11.68], [-6.598, 3.428, 11.68], [0.0, 0.0, 11.68], [-3.299, 0.0, 11.68], [-4.948, 1.714, 11.679], [-8.247, 1.714, 11.679], [-1.649, 5.142, 11.679], [-4.948, 5.142, 11.679], [-8.247, -1.714, 11.679], [-1.649, 1.714, 11.679], [-4.948, -1.714, 9.354], [-8.247, -1.714, 9.354], [-1.649, 1.714, 9.354], [-4.948, 1.714, 9.354], [-8.247, 1.714, 9.354], [-1.649, 5.142, 9.354], [-3.299, 0.0, 9.323], [-6.598, 0.0, 9.323], [-9.896, 0.0, 9.323], [-3.299, 3.428, 9.323], [-6.598, 3.428, 9.323], [-9.896, -3.428, 9.323], [-3.299, 3.428, 7.088], [-6.598, 3.428, 7.088], [-9.896, 3.428, 7.088], [-3.299, 0.0, 7.088], [-6.598, 0.0, 7.088], [-9.896, 0.0, 7.088], [-1.649, 5.142, 7.034], [-4.948, -1.714, 7.034], [-8.247, -1.714, 7.034], [-1.649, 1.714, 7.034], [-4.948, 1.714, 7.034], [-8.247, 1.714, 7.034]]}}], "notes_on_the_results": {"notes": ["some of the sheet's atoms lie about a bond's length from the contact's, so mixed states may lie in its gap"]}, "run_times": ["starting structure from the learned potential PET-MAD, 2 runs (63 to 75 atoms): 30 to 33 s each on 16 vCPUs (Intel Xeon).", "r²SCAN+rVV10 relaxation in our DFT code, 2 runs (63 to 75 atoms): 140 to 186 s each on 16 vCPUs (AMD EPYC, Intel Xeon).", "r²SCAN+rVV10 single point in our DFT code (63 atoms): 192 s on 16 vCPUs (Intel Xeon).", "r²SCAN+rVV10 single points on the whole and its two parts in our DFT code, 2 runs (63 to 75 atoms): 189 to 193 s each on 16 vCPUs (Intel Xeon).", "r²SCAN+rVV10 single point in our DFT code (75 atoms): 186 s on 60 vCPUs (Intel Xeon)."]}